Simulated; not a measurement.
{"property": "XPS core-level shifts at a defect", "host": "monoclinic HfO₂", "formula": "HfO2", "space_group": "P2_1/c", "defect": "Li on a site of Hf", "symbol": "Li_Hf(-3)", "charge": -3, "series": ["Core-level shifts of the host's atoms around a guest on a site of Hf in monoclinic HfO₂"], "method": "Every value is calculated by DFT, and not measured, in the plane-wave PAW program VASP 6.6.1. The cell has 144 sites, on a lattice from r²SCAN in our DFT code, with one mean-value k-point, a cutoff of 410 eV and the PAW files Hf_sv_GW, Li_GW and O. The start is the lowest state of this charge in an earlier search of many sites, shapes and spins, in r²SCAN and HSE06. Its relaxation is in the meta-GGA r²SCAN, as a closed shell. That state's bonds, charges and core levels are used to choose at most three atoms, within 5.5 Å of the defect. On that structure, r²SCAN, the screened hybrid HSE06 and the GGA PBEsol give each one's binding energy as the difference of two total energies (ΔSCF), without and with a whole core hole. Its electron leaves the cell, the valence electrons relax, and the atoms and the other core electrons are held. The hole has no spin, and there is no spin–orbit coupling. Such an energy holds a constant of the PAW file, so only its shift is given, from a reference in the same supercell. Our own code aligns each cell with the perfect one by its far atoms' core levels, and takes out the potential of a charged defect's images, as Kumagai and Oba's point charges (Phys. Rev. B 89, 195205) in the crystal's calculated static permittivity. Bader charges are from critic2, with the smooth valence density summed in the whole density's basins, so they can differ from all-electron ones. The warm-ups start from neutral atoms' density, which in a charged cell draws a harmless warning from VASP's mixer (BRMIX).", "definitions": "A positive shift is to a higher binding energy. It's that between two peaks of one sample, with one Fermi level, in the limit of few defects. A defect that moves the Fermi level also moves all the peaks together, which isn't counted. A charged defect's own potential is counted, with no screening by free carriers or by a nearby defect of the other sign. The initial-state part is from the Kohn–Sham core level in the ground state, and the screening part is the rest, which is negative where the electrons screen the hole better than at the reference. The final state is the one that an SCF with a closed shell reached, and there are no satellites, widths or intensities. Few atoms lie beside a dilute defect, so a shift doesn't show that its peak could be seen. A small v is a vacancy.", "lab_check": "This method missed its lab check, whose mark was a mean miss of 25%. On 36 shifts of a host's atom with one or two known bonds changed, r²SCAN's mean miss was 0.63 eV, or 56% of the measured shifts' mean size (59% in HSE06 and 52% in PBEsol). Of the 34 that were measured at 0.3 eV or more, it gave 33 the right sign and 1 almost no shift, but it gave the smaller shift of Si–H in silicon the wrong sign. All are lines of O, C, Si, Ge or As, so no metal's line was checked, and none was measured at a lone defect in a bulk crystal. They are of the same bond at a surface, at an interface or in a film, where its strain, screening and charge differ. Our shift was too large in 13 of the 14 where our defect was charged (mostly O–H), and too small in 15 of the 22 where it was neutral. On 6 shifts between two forms of a guest, mostly in heavily doped or implanted samples, r²SCAN's mean miss was 2.55 eV (89%), with every sign right. Most of that miss is from two shifts in SiO₂ between forms of opposite charge, which it made about 2.5 times too large.", "known_error": "In our tests in r²SCAN, a cell about twice as large moved 35 shifts at 16 charged defects by a mean 0.02 eV (1.5% of their mean size) and at most 0.08, and 12 shifts at 6 neutral ones by a mean 0.04 eV (6%) and at most 0.15, at a deep defect in silicon. A cutoff of 600 eV with harder PAW files for the light elements moved 20 shifts by a mean 0.01 eV (0.7%). Like atoms' core levels in the perfect cells differ by up to 0.04 eV, and mostly by under 0.01, so a shift of under 0.1 eV means little. Searching 47 defects again, with three times the random moves, found a state that was over 0.1 eV lower at 5 of their 154 stable charges (3%), all in oxides.", "notes": ["Li's own line isn't given, as this defect is the reference for Li's other forms in this crystal.", "In our tests on a few gas molecules, this PAW file for Hf, with its frozen core, made Hf 4f shifts from the HfO₂ molecule's line about 0.3 eV (19%) larger than all-electron ΔSCF's in PySCF."], "lines": [{"line": "O 1s", "atom": "O3", "which": "the O whose bonds the defect changes most, or one of several such, which is on or near a site of its own, 2.0 Å from the nearest part of the defect", "neighbours_in_r²SCAN": "2 Hf at 1.96 to 2.03 Å and 1 Li at 2.01 Å", "Bader_charge_in_r²SCAN_e": -1.27, "against": "the line of O on the same kind of site in the perfect crystal", "shift_eV": {"r²SCAN": -1.37, "HSE06": -1.41, "PBEsol": -1.32}, "shift_from_the_mean_line_of_all_its_sites_eV": {"r²SCAN": -1.61, "HSE06": -1.67, "PBEsol": -1.56}, "agreement_between_methods": "The three methods agree on the sign. They span 0.09 eV, or 7% of their mean size.", "parts_in_r²SCAN_eV": {"initial_state": -1.34, "screening": -0.03}, "alignment_and_images_included_in_r²SCAN_eV": -0.7, "reference_sites_in_r²SCAN": [{"share": 0.5, "neighbours": "4 Hf at 2.14 to 2.25 Å", "Bader_charge_e": -1.35, "shift_from_the_mean_eV": 0.24}, {"is_this_atom's": true, "share": 0.5, "neighbours": "3 Hf at 2.04 to 2.14 Å", "Bader_charge_e": -1.29, "shift_from_the_mean_eV": -0.24}]}, {"line": "Hf 4f", "atom": "Hf9", "which": "of the Hf at and around the defect, the one with the largest initial-state shift, which is on or near a site of its own, 3.0 Å from the nearest part of the defect", "neighbours_in_r²SCAN": "7 O at 1.97 to 2.33 Å", "Bader_charge_in_r²SCAN_e": 2.62, "against": "the line of Hf in the perfect crystal", "shift_eV": {"r²SCAN": -0.86, "HSE06": -0.88, "PBEsol": -0.83}, "agreement_between_methods": "The three methods agree on the sign. They span 0.05 eV, or 6% of their mean size.", "parts_in_r²SCAN_eV": {"initial_state": -0.86, "screening": 0.0}, "alignment_and_images_included_in_r²SCAN_eV": -0.68, "reference_sites_in_r²SCAN": [{"neighbours": "7 O at 2.04 to 2.25 Å", "Bader_charge_e": 2.65}]}], "structure_in_r²SCAN": {"shape": "One Li lies on a 7-fold site of Hf, with 6 O at 1.94 to 2.52 Å.", "largest_force_eV_per_Å": 0.03, "triplet_above_the_closed_shell_at_this_structure_and_k_point_eV": 4.64, "nearest_and_most_shifted_atoms": {"columns": "atom, x, y and z (Å from the defect's middle), Bader charge (e), and initial-state shift (eV; Hf 4f and O 1s) from its own site in the perfect crystal, or for one of the defect's own atoms from its reference", "rows": ["Li1 0.000 0.000 0.000 +0.89 –", "O2 1.595 1.078 0.252 -1.27 -1.28", "O3 0.948 -1.600 -0.773 -1.27 -1.34", "O4 0.531 -0.699 1.964 -1.27 -1.19", "O5 -0.913 1.504 -1.549 -1.32 -1.20", "O6 -1.391 1.617 1.200 -1.31 -1.04", "O7 -1.935 -1.228 1.046 -1.33 -1.25", "O8 -1.480 -1.170 -1.791 -1.32 -1.21", "Hf9 2.161 0.398 2.073 +2.62 -0.86", "Hf10 0.209 -2.138 -2.586 +2.63 -0.79", "Hf11 -0.658 -2.144 2.537 +2.62 -0.82", "Hf12 -2.388 2.507 -0.477 +2.64 -0.67", "Hf13 -2.378 -2.544 -0.461 +2.65 -0.69", "Hf14 -2.812 0.387 2.094 +2.65 -0.67", "O15 1.061 1.936 2.858 -1.30 -0.57", "O16 1.958 1.934 -2.400 -1.30 -0.51"]}, "primitive_cell_Å": ["5.1136 0.0000 -0.0068", "0.0000 5.1816 0.0000", "-0.8647 0.0000 5.2237"], "supercell_matrix": [[-1, 2, -1], [1, 2, 1], [2, -1, -1]], "nearest_image_Å": 12.4}, "run_times": ["r²SCAN relaxation in VASP, with core levels and a triplet's single point (144 atoms): 683 s on 16 vCPUs (AMD EPYC).", "r²SCAN relaxation of the perfect cell in VASP, with core levels and Bader charges (144 atoms): 341 s on 16 vCPUs (AMD EPYC).", "r²SCAN single point in VASP, and its Bader charges in critic2, 2 runs (144 atoms): 232 to 274 s each on 16 vCPUs (AMD EPYC, Intel Xeon).", "r²SCAN single points without a core hole and with each, in VASP, from a semilocal warm-up, 3 runs (144 atoms): 580 to 891 s each on 16 vCPUs (AMD EPYC, Intel Xeon).", "HSE06 single point without a core hole, in VASP, from a semilocal warm-up, 2 runs (144 atoms): 1,096 to 1,478 s each on 16 vCPUs (AMD EPYC, Intel Xeon).", "HSE06 single point with a core hole, in VASP, from a semilocal warm-up, 5 runs (144 atoms): 1,254 to 1,917 s each on 16 vCPUs (AMD EPYC, Intel Xeon).", "PBEsol single points without a core hole and with each, in VASP, from a semilocal warm-up, 3 runs (144 atoms): 370 to 549 s each on 16 vCPUs (AMD EPYC).", "PBEsol single point without a core hole, in VASP, from a semilocal warm-up (144 atoms): 222 s on 16 vCPUs (AMD EPYC)."]}